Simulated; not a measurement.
{"formula": "MgS2O6F2", "space_group": "P-3", "property": "Seebeck coefficient against doping and temperature", "of": {"carriers": "holes"}, "method": {"name": "Boltzmann equation at a constant relaxation time, on HSE06's bands with spin–orbit coupling, as our own script fitted them to its levels and r²SCAN's", "program": "The DFT code and BoltzTraP2 26.3.1", "known_error": "In our only tests with gaps over 1 eV in r²SCAN, on three oxides and TiCoSb, whose gaps reach 2.2 eV, it fell short of all 14 measured coefficients, typically by a third."}, "notes": ["BoltzTraP2 interpolated the bands from 106 k-points that symmetry leaves distinct, and misses further points near the edges by about 1 meV.", "Each mass is that of one parabolic band with as many holes and the same conductivity or Seebeck coefficient.", "While one sign of carrier conducts, the coefficient depends on how the relaxation time changes with energy, and not on its length. The second set of values has scattering in proportion to the density of states, which in doped crystals missed measurements by more, nearly always falling short, and sometimes had the wrong sign.", "Doping only moves the Fermi level in the static crystal's bands, which is crude at 10²¹ per cm³. Phonon drag and polarons are left out, and whether the crystal can be so doped or so heated isn't calculated.", "The remaining notes are on the crystal's structure and ground state.", "The gap in r²SCAN+rVV10 is typically 20 to 30% too narrow, by our tests."], "caution": "Some of these results are doubtful; see the notes after them.", "values": {"net_doping_per_cm3": [1e+18, 1e+19, 1e+20, 1e+21], "seebeck_coefficient_microvolt_per_K": {"300 K": [887, 688, 490, 291], "600 K": [909, 711, 512, 312], "900 K": [912, 714, 515, 315]}, "seebeck_coefficient_with_scattering_by_density_of_states_microvolt_per_K": {"300 K": [918, 719, 522, 327], "600 K": [959, 760, 562, 362], "900 K": [958, 760, 561, 361]}, "seebeck_coefficient_by_axis_microvolt_per_K": {"a": {"300 K": [889, 690, 492, 293], "600 K": [910, 712, 513, 313], "900 K": [913, 714, 516, 316]}, "c": {"300 K": [836, 638, 439, 239], "600 K": [871, 673, 474, 274], "900 K": [888, 691, 492, 292]}}, "conductivity_over_relaxation_time_1e18_per_ohm_m_s": {"300 K": [0.0021, 0.021, 0.21, 2.1], "600 K": [0.0018, 0.018, 0.18, 1.8], "900 K": [0.0015, 0.015, 0.15, 1.5]}, "conductivity_over_relaxation_time_by_axis_1e18_per_ohm_m_s": {"a": {"300 K": [0.0031, 0.031, 0.31, 3.0], "600 K": [0.0026, 0.026, 0.26, 2.6], "900 K": [0.0023, 0.023, 0.23, 2.2]}, "c": {"300 K": [0.00024, 0.0024, 0.023, 0.22], "600 K": [0.00014, 0.0014, 0.014, 0.13], "900 K": [0.0001, 0.001, 0.01, 0.099]}}, "fermi_level_below_the_valence_band_top_eV": {"300 K": [-0.22, -0.16, -0.1, -0.04], "600 K": [-0.47, -0.35, -0.23, -0.11], "900 K": [-0.72, -0.55, -0.37, -0.18]}, "conductivity_mass_in_electron_masses": {"300 K": [13, 13, 13, 13], "600 K": [16, 16, 16, 16], "900 K": [18, 18, 18, 18]}, "seebeck_mass_in_electron_masses": {"300 K": [21, 21, 21, 20], "600 K": [13, 13, 12, 12], "900 K": [8.5, 8.5, 8.5, 8.2]}, "highest_power_factor_over_relaxation_time_1e10_W_per_m_K2_s": {"300 K": 18, "600 K": 17, "900 K": 15}, "doping_at_that_power_factor_per_cm3": {"300 K": 1e+21, "600 K": 1e+21, "900 K": 1e+21}, "seebeck_coefficient_at_that_power_factor_microvolt_per_K": {"300 K": 291, "600 K": 312, "900 K": 315}, "gap_of_these_bands_eV": 8.36}, "structure": {"cell": {"a": 5.038, "c": 6.515}, "sites": [["Mg", "1a", 0, 0, 0], ["S", "2d", "1/3", "2/3", 0.2345], ["O", "6g", 0.0851, 0.3654, 0.1827], ["F", "2d", "1/3", "2/3", 0.4734]], "relaxed_in": "r²SCAN+rVV10", "starting_structure": "a guess, made by putting other elements into another crystal's structure, and relaxing or resizing it with learned potentials"}, "ground_state": {"method": "r²SCAN+rVV10", "program": "dft", "energy_above_hull_meV_per_atom": 0, "magnetic_order": "none"}, "notes_on_the_results": {"notes": ["The holes are so heavy that they may hop rather than move in bands, which the calculation assumes.", "The bands are r²SCAN's, corrected by a fit to HSE06's own levels at 54 k-points. Near the edges the fit misses a point that is left out of it by about 1 meV, on average.", "The bands have a gap of 8.36 eV, against a gap of 7.10 eV in r²SCAN with spin–orbit coupling.", "Within 0.3 eV of their top, the valence bands have maxima at L (3 valleys) and at L (one valley, 0.02 eV lower). Valleys with a barrier of under 15 meV between them count as one.", "The values without an axis are for grains of all orientations side by side. It can conduct under 5% as well along c as it does at best, so the coefficient there is of little use.", "The highest power factor is sought among the dopings of 10¹⁷ to 10²¹ per cm³ that give the coefficient the carriers' own sign, and leave the Fermi level within 0.5 eV of the gap. At 300, 600 and 900 K it is still rising at one of those limits."]}, "run_times": {"this_property": ["r²SCAN single point, 2 runs (11 atoms): 6 s (81 k-points) and 9 s (288 k-points) on 4 vCPUs.", "r²SCAN single point with band energies, 2 runs (11 atoms, 81 k-points): 4 s (bands at 25 k-points) and 11 s (bands at 88 k-points) on 4 vCPUs (AMD EPYC).", "r²SCAN+SOC single point with band energies, 4 runs (11 atoms, 81 k-points): from 6 s (bands at 8 k-points) to 13 s (bands at 67 k-points) on 16 vCPUs (AMD EPYC), summing to 38 s.", "Gaussian-process model of a hybrid's correction to the bands, 3 runs: 1 s each on 4 vCPUs (Intel Xeon), summing to 3 s.", "HSE06+SOC single point with band energies, 2 runs (11 atoms, 36 k-points, light settings): 51 s (bands at 20 k-points) and 52 s (bands at 26 k-points) on 16 vCPUs (AMD EPYC).", "BoltzTraP2, band interpolation and Boltzmann transport (11 atoms, 7 bands, 106 irreducible k-points): 5 s on 4 vCPUs (Intel Xeon).", "BoltzTraP2, band interpolation and search for valleys (11 atoms, 7 bands, 106 irreducible k-points): 2 s on 4 vCPUs (Intel Xeon).", "Together these used 40 vCPU-minutes."]}}